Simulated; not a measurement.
{"property": "capture of carriers at a defect's level", "host": "monoclinic ZrO₂", "formula": "ZrO2", "space_group": "P2_1/c", "defect": "Ru on a site of Zr", "symbol": "Ru_Zr", "level": "(-3/-4)", "method": "Every value is calculated by DFT, and not measured, in our plane-wave PAW DFT code. Each is under its method's name: the screened hybrid HSE06; DD-r²SCAN, which is r²SCAN with a share of 1/ε∞ = 0.206 of unscreened exact exchange; the middle-range hybrid HISS; or plain r²SCAN, whose gap is too narrow. The cell has 144 sites, on r²SCAN's lattice, with one mean-value k-point and smooth cutoffs centred on 510 eV (HSE06 and HISS) and 540 eV (DD-r²SCAN and r²SCAN). Each charge's start came from a search of many sites, shapes and spins in r²SCAN and HSE06. HSE06 relaxed those starts. To find two states that a downhill path joins, one charge's structure is then given the other charge and relaxed. Each method relaxed both states at those spins, and followed each along the line through the minima, with closed shells kept unpolarised. Lower electronic states were searched for at both minima's structures, and not at the other points. The points take a looser SCF tolerance than the default, which moved a test's energy by under 0.2 meV. Where the carrier leaves its orbital on the defect, the difference of the two curves is extended as a straight line. Levels have Kumagai and Oba's correction (Phys. Rev. B 89, 195205), and count from that method's own band edges. The ions beyond the cell are added, as a second vibration that a point charge displaces, to the relaxation energies, Huang–Rhys factors, light, barriers and cross-sections. Cross-sections follow Alkauskas, Yan and Van de Walle (Phys. Rev. B 90, 075202), on each method's anharmonic curves. All take HSE06's electron–phonon coupling with the bands within 26 meV of the edge, uncorrected for the cell's charge, and a point charge's Sommerfeld factor at HSE06's harmonic mean mass. That analysis is by our own code. There is no spin–orbit coupling, dispersion term, vibrational entropy or narrowing of the gap by vibrations.", "lab_check": {"result": "This kind missed most of the marks that were set before it was compared with measurements. Only its levels passed. The figures are HSE06's, mostly for Si, Ge and GaN, and no gate oxide or silicon nitride was checked.", "levels": "Passed in HSE06 and DD-r²SCAN, and missed in the other two. 55 of 57 were found, and missed by 0.13 eV on average (10% of the gap), and by up to 0.67. DD-r²SCAN's missed by 0.13, HISS's by 0.18 and r²SCAN's by 0.28. Differences within a host missed by 0.14 eV, which is 90% of their mean size, though those over 0.2 eV had the right sign in 93% of pairs. The only three in oxides (Ga₂O₃ and ZnO) were all about 0.4 eV too shallow (34 to 71% of their depth). HSE06's gaps of GaN and AlN are 8% too narrow, and the other hybrids' 5 to 16% too wide. Oxides' gaps may be further off.", "relaxation_energies": "Missed. 20 were too large by 0.17 eV on average (53% of the measured mean), as an offset and not a factor, and the other hybrids' were larger still. In GaN about 0.07 eV of that comes from how the measured ones are defined. Changes within a host were good to 28%, and those over 0.1 eV had the right sign in 96% of pairs. Ten phonon energies were 37% too low, largely as they leave out the ions beyond the cell.", "light": "Missed. All 16 energies were too low, by 0.45 eV on average (17%; DD-r²SCAN's missed by 12% and HISS's by 11%) and by up to 1.3 in ZnO, though changes over 0.2 eV within a host all had the right sign. Ten widths in GaN were within 11% on average, but their order was unreliable.", "cross_sections": "Missed badly. 30 of 44 got a value. The 16 that release under three times their relaxation energy were off by a median factor of 10, and by up to 10⁵. The other 14 were off by a median factor of about 6,000, and by up to 10¹⁰ or more, nearly all too low, as were all 7 at attractive centres.", "barriers": "Missed. The cross-sections' own had a value for only 11, which missed by 0.02 eV on average, or as much as their size. Of the 16 classical barriers on the curves, 8 were under 0.1 eV, and the rest were 0.12 to 2.3 eV. So a high barrier or a small cross-section here doesn't show that the real capture is slow."}, "known_error": "A random sample, of 69 levels of 25 defects, was repeated in HSE06 in a cell about twice as large, at one k-point. In gaps over 2 eV the levels moved by 0.3% of the gap on average, the relaxation energies by 1.5% of their mean and the barriers by 5% of theirs. In narrower gaps those were 1.3%, 7% and 27%, the last mostly in a few cases. Cross-sections typically moved under twofold, but at worst by over 10⁵ (in Ge). By the later, fuller set of those repeats, about one in nine distances between the minima, and one in seven Huang–Rhys factors, moved by 10% or more. Searching 26 crossings in all coordinates changed their barriers by about 20% of their mean, and lowered 5 by over 0.1 eV. In a small cell, VASP's HSE06 repeated 172 sums of the two relaxation energies to 0.3% of their mean in the wider gaps, and to 0.5% in the narrower. In one more it ended in another electronic state, and was 55% higher. A barrier that rests on an extended curve is rough. Searching 47 defects again, with three times the random moves, found a state that was over 0.1 eV lower at 5 of their 154 stable charges (3%), all in oxides.", "definitions": "Q is the mass-weighted distance along the straight line from the higher charge's minimum (x = 0) to the lower's (x = 1). A charge's relaxation energy is its energy at the other's structure above its own minimum. Its phonon energy is from the cell's curvature along Q about that minimum, and its Huang–Rhys factor counts the phonons in its relaxation. A barrier on the curves is the least classical energy at which the two states meet, with the carrier at its band's edge. Tunnelling or a crossing off the line can make a real activation energy far lower, and a repulsive centre's field adds to it. Marcus's is (released − λ)²/4λ, for the mean relaxation energy λ, where the two are within twofold. A capture is inverted if it releases more than the final charge's relaxation energy. Light's energies are vertical ones, between the level and that band's edge. They're given where they lie in the gap and both charges keep the carrier on the defect, and don't show that it glows. A width is at half height, for a Gaussian. It takes one vibration along the line for all those in the cell, and so is narrower than they would give wherever soft and stiff ones both take part. A cross-section is for direct capture by many phonons alone, into one final structure, and is the coefficient over √(3kT/m), with the density-of-states mass. It leaves out capture through excited or hydrogen-like states, other vibrations, Auger capture and light, so a real one can be far larger. The carrier is taken to be in its band, though many oxides trap holes by themselves. A host's atom between the sites, with an empty site beside it, has sometimes just swung aside by about 1 Å, with its bonds whole. A small v is a vacancy.", "notes_with_values_in_HSE06_unless_they_name_another_method": ["In this host HSE06 traps a hole with no defect, about 0.18 eV from its band's edge. So a defect binds one only by as much as its level is deeper than that.", "Some of these results are doubtful; see the notes after them."], "band_gap_eV": {"HSE06": 5.29, "DD-r²SCAN": 6.01, "HISS": 6.14, "r²SCAN": 4.15}, "level_above_valence_band_eV": {"HSE06": 4.99, "DD-r²SCAN": 5.55, "HISS": 5.96, "r²SCAN": 4.13}, "distance_between_the_minima_u½Å": {"HSE06": 3.6, "DD-r²SCAN": 3.75, "HISS": 3.37, "r²SCAN": 4.41}, "longest_move_of_an_atom_Å": {"HSE06": 0.33, "DD-r²SCAN": 0.34, "HISS": 0.3, "r²SCAN": 0.44}, "part_of_each_relaxation_energy_from_ions_beyond_the_cell_eV": 0.27, "states": [{"charge": -3, "net_spin_μB": 1, "structure_in_HSE06": "One Ru lies 0.89 Å from a 7-fold site of Zr, with 4 O at 1.99 to 2.13 Å and 2 Zr at 2.68 to 2.79 Å.", "relaxation_energy_eV": {"HSE06": 0.9, "DD-r²SCAN": 0.96, "HISS": 0.99, "r²SCAN": 0.9}, "phonon_energy_meV": {"HSE06": 21, "DD-r²SCAN": 21, "HISS": 24, "r²SCAN": 18}, "Huang_Rhys_factor": {"HSE06": 33.0, "DD-r²SCAN": 35.0, "HISS": 33.0, "r²SCAN": 38.0}}, {"charge": -4, "net_spin_μB": 0, "structure_in_HSE06": "One Ru lies between the sites, with 4 O at 2.02 to 2.11 Å and 3 Zr at 2.61 to 2.76 Å. A 7-fold site of Zr is empty, 1.03 Å from the Ru.", "relaxation_energy_eV": {"HSE06": 0.93, "DD-r²SCAN": 0.95, "HISS": 0.96, "r²SCAN": 0.86}, "phonon_energy_meV": {"HSE06": 25, "DD-r²SCAN": 25, "HISS": 26, "r²SCAN": 22}, "Huang_Rhys_factor": {"HSE06": 30.0, "DD-r²SCAN": 31.0, "HISS": 29.0, "r²SCAN": 30.0}}], "electron_capture": {"reaction": "Ru_Zr(-3) + e⁻ → Ru_Zr(-4)", "centre": "repulsive", "energy_released_eV": {"HSE06": 0.3, "DD-r²SCAN": 0.46, "HISS": 0.17, "r²SCAN": 0.02}, "barrier_on_the_curves_eV": {"DD-r²SCAN": 0.08}, "Marcus's_barrier_eV": {"HSE06": 0.1, "DD-r²SCAN": 0.06, "HISS": 0.17, "r²SCAN": 0.21}, "absorbed_light_that_frees_the_carrier_eV": {"HSE06": 1.2, "DD-r²SCAN": 1.42, "HISS": 1.16, "r²SCAN": 0.92}, "doubts_on_the_cross_section": "A point charge overstates the repulsion of so heavy or weakly screened a carrier.", "direct_multiphonon_cross_section_at_300_K_cm²": {"HSE06": 7.5e-22, "DD-r²SCAN": 5e-21, "HISS": 5.6e-23, "r²SCAN": 8.9e-24}, "its_range_among_the_hybrids_in_decades": 2.0, "in_HSE06": {"coupling_eV_per_u½Å": 0.013, "coupling_taken_at": "Ru_Zr(-4)", "Sommerfeld_factor_at_300_K": 9.5e-06, "coefficient_at_300_K_cm³_per_s": 5e-15, "cross_section_cm²": {"150 K": 2.7e-24, "450 K": 9.8e-21}, "its_activation_energy_near_300_K_eV": 0.18}}, "hole_capture": {"reaction": "Ru_Zr(-4) + h⁺ → Ru_Zr(-3)", "centre": "attractive", "energy_released_eV": {"HSE06": 4.99, "DD-r²SCAN": 5.55, "HISS": 5.96, "r²SCAN": 4.13}, "barrier_rests_on_an_extended_curve_in": "HSE06, DD-r²SCAN, HISS and r²SCAN", "barrier_on_the_curves_eV": {"HSE06": "over 2.5", "DD-r²SCAN": "over 2.5", "HISS": "over 2.5", "r²SCAN": "over 2.5"}, "Marcus's_barrier_eV": {"HSE06": "over 2.5", "DD-r²SCAN": "over 2.5", "HISS": "over 2.5", "r²SCAN": "over 2.5"}, "emitted_light_eV": {"HSE06": 4.09, "DD-r²SCAN": 4.59, "HISS": 4.97, "r²SCAN": 3.23}, "its_width_at_0_K_eV": {"HSE06": 0.45, "DD-r²SCAN": 0.45, "HISS": 0.47, "r²SCAN": 0.43}, "doubts_on_the_cross_section": "In HSE06 the capture releases over three times its relaxation energy, where one vibration gives far too little, and other routes usually take over. An attractive centre often captures much faster through its hydrogen-like states.", "direct_multiphonon_cross_section_at_300_K_cm²": {"HSE06": "under 1e-24", "DD-r²SCAN": "under 1e-24", "HISS": "under 1e-24", "r²SCAN": "under 1e-24"}, "in_HSE06": {"coupling_eV_per_u½Å": 0.027, "coupling_taken_at": "Ru_Zr(-4)", "Sommerfeld_factor_at_300_K": 52.0}}, "agreement_between_methods": {"the_level_lies": {"in the gap's upper half": "HSE06, DD-r²SCAN, HISS and r²SCAN"}, "the_lower_barrier_on_the_curves_is": {"the electron's": "HSE06, DD-r²SCAN, HISS and r²SCAN"}, "the_electron's_capture_is": {"not inverted": "HSE06, DD-r²SCAN, HISS and r²SCAN"}, "the_hole's_capture_is": {"inverted": "HSE06, DD-r²SCAN, HISS and r²SCAN"}, "range_of_λ_among_the_hybrids_as_percent_of_its_mean": 6}, "atoms_in_HSE06": {"orbital_that_takes_the_carrier": "By Löwdin's projections at x = 0.5 and one k-point, which can make like atoms differ, it has 84% on Ru1 (mostly d), and 1% on the half of the atoms that is furthest from the defect.", "bonds_and_near_distances_that_change_most_Å_from_-3_to_-4": ["Zr3–Ru1 3.113 → 2.761", "Zr3–O8 2.192 → 2.343", "O6–Zr3 2.286 → 2.404", "Zr1–Ru1 2.680 → 2.611", "Zr4–O5 2.227 → 2.169", "O7–Zr2 2.304 → 2.361"], "columns": "atom | place at x = 0, in Å from the defect's middle | move to x = 1, in Å | moments at x = 0 and 1, in μB | Bader charges likewise", "nearest_atoms": ["Ru1 | 0.00 0.00 0.00 | -0.07 -0.17 0.10 | 0.90 0.00 | 0.79 0.44", "O1 | -1.59 -0.61 1.02 | -0.22 0.23 0.09 | 0.05 0.00 | -1.25 -1.24", "O2 | 1.72 -0.36 -1.07 | -0.03 0.04 0.04 | 0.03 0.00 | -1.31 -1.32", "O3 | -0.95 0.16 -1.82 | -0.09 -0.10 0.13 | 0.00 0.00 | -1.26 -1.27", "O4 | 0.98 -0.25 1.87 | 0.10 0.01 -0.01 | 0.00 0.00 | -1.33 -1.33", "Zr1 | 1.98 -1.72 0.55 | -0.01 -0.01 -0.01 | -0.02 0.00 | 2.59 2.54", "Zr2 | 0.26 -1.31 -2.44 | -0.01 0.00 0.08 | -0.02 0.00 | 2.62 2.57", "Zr3 | -0.66 -1.29 2.75 | 0.01 0.06 -0.17 | 0.00 0.00 | 2.72 2.58", "O5 | 0.45 -2.92 1.57 | 0.03 -0.06 0.02 | 0.00 0.00 | -1.40 -1.40", "O6 | 0.48 -0.26 4.44 | 0.03 0.03 -0.01 | 0.00 0.00 | -1.39 -1.39", "O7 | 1.36 -2.89 -3.72 | 0.01 0.00 0.00 | 0.00 0.00 | -1.40 -1.40", "O8 | 0.04 -2.80 4.18 | 0.01 0.00 0.00 | 0.00 0.00 | -1.40 -1.40", "Zr4 | 1.61 -3.92 3.19 | -0.01 0.01 0.01 | 0.00 0.00 | 2.72 2.71"]}, "curves_in_HSE06": {"columns": "x | Q in u½Å | the cell's energy in eV above its own minimum, of Ru_Zr(-3) | of Ru_Zr(-4). Brackets mark a point that the curve leaves out, as one charge's electrons are changing their state there or before it, and a dash one that wasn't obtained.", "points": ["-1.64 | -5.91 | 2.608 | –", "-1.25 | -4.50 | 1.421 | (2.927)", "-0.87 | -3.13 | 0.635 | 2.041", "-0.48 | -1.72 | 0.174 | 1.294", "0.00 | 0.00 | 0.000 | 0.664", "0.25 | 0.90 | 0.039 | 0.410", "0.50 | 1.80 | 0.151 | 0.201", "0.75 | 2.70 | 0.340 | 0.055", "1.00 | 3.60 | 0.630 | 0.000", "1.41 | 5.07 | 1.396 | 0.185", "1.72 | 6.19 | 2.279 | 0.631", "2.03 | 7.33 | (3.493) | 1.425", "2.35 | 8.47 | – | 2.622"]}, "host_crystal": {"primitive_cell_Å": ["5.1534 0.0000 -0.0098", "0.0000 5.2249 0.0000", "-0.8617 0.0000 5.2606"], "supercell_matrix": [[-1, -2, -1], [1, -2, 1], [-2, 1, 1]], "nearest_image_Å": 12.5, "means_over_directions_in_r²SCAN": {"optical_permittivity": 4.86, "static_permittivity": 20.1, "mean_longitudinal_optical_phonon_meV": 87}, "masses_of_one_band_and_valley_in_HSE06": {"electron": {"density_of_states": 3.1, "harmonic_mean": 1.4}, "hole": {"density_of_states": 3.3, "harmonic_mean": 2.6}}}, "notes_on_the_results": {"notes_with_values_in_HSE06_unless_they_name_another_method": ["Ru_Zr(-3) is never the lowest charge (a negative U), by at least 0.03 eV: -2 and -4 are equal at 4.90 eV from the valence band's edge.", "This Ru_Zr(-4) lies 0.12 eV above the lowest that was found at that charge, and so is metastable. The level between the two charges' lowest states is at 4.87 eV from the valence band's edge.", "In Ru_Zr(-4), Ru has left its site."]}, "run_times": ["HSE06 relaxation and search for lower electronic states in our DFT code, 4 runs (144 atoms): 28 to 57 s each on one H200.", "HSE06 in our DFT code: both charges' relaxations, the points of both curves, and the searches for lower electronic states (144 atoms): 246 s on one H200.", "HSE06 relaxation of the perfect supercell, and band edges in the primitive cell, in our DFT code (144 atoms): 16 s on one H200.", "HSE06 electron–phonon couplings with the band edges in our DFT code (144 atoms): 51 s on one H200.", "DD-r²SCAN in our DFT code: both charges' relaxations, the points of both curves, and the searches for lower electronic states (144 atoms): 387 s on one H200.", "DD-r²SCAN relaxation of the perfect supercell, and band edges in the primitive cell, in our DFT code (144 atoms): 24 s on one H200.", "HISS in our DFT code: both charges' relaxations, the points of both curves, and the searches for lower electronic states (144 atoms): 420 s on one H200.", "HISS relaxation of the perfect supercell, and band edges in the primitive cell, in our DFT code (144 atoms): 33 s on one H200.", "r²SCAN in our DFT code: both charges' relaxations, the points of both curves, and the searches for lower electronic states (144 atoms): 814 s on 32 vCPUs (AMD EPYC).", "r²SCAN relaxation of the perfect supercell, and band edges in the primitive cell, in our DFT code (144 atoms): 12 s on 32 vCPUs (AMD EPYC)."]}